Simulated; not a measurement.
{"formula": "Tl2Mg(SO4)2·6H2O", "space_group": "P2_1/c", "property": "electric field gradients and quadrupole couplings", "method": {"name": "r²SCAN", "program": "dft", "known_error": "In our tests on 74 crystals, 83 quadrupole couplings of various elements lay typically 10% from the measured ones, and within 25% four times in five, though small ones can be far off."}, "notes": ["The gradients are for atoms at rest. Vzz is the tensor's principal value of largest size. A coupling is the size of eQVzz/h, for the isotope's tabulated quadrupole moment Q (Stone, IAEA, INDC(NDS)-0833, 2021). A site's number counts its element's sites in the structure's order.", "Spin–orbit coupling is left out, which can move the gradients at and beside Tl. In our tests it moved some heavy elements' by next to nothing, and Bi's in Bi₂Se₃ by over half.", "We haven't compared a gradient at Tl with measurement, so the known error doesn't cover it.", "Our tests had no ²H. Where water or a CH₃, NH₃ or NH₄ group turns, a measured coupling is an average, and can be far smaller.", "The remaining notes are on the crystal's structure and ground state.", "The gap in r²SCAN is typically 20 to 30% too narrow, by our tests.", "With spin–orbit coupling a gap in r²SCAN is usually too narrow, so it needn't be nearer the real one than the gap without."], "caution": "Some of these results are doubtful; see the notes after them.", "structure": {"cell": {"a": 6.206, "b": 12.352, "c": 9.184, "beta": 105.94}, "sites": [["Tl", "4e", 0.3475, 0.1498, 0.6313], ["Mg", "2a", 0, 0, 0], ["H", "4e", 0.007, 0.6888, 0.6458], ["H", "4e", 0.0716, 0.5985, 0.7701], ["H", "4e", 0.0906, 0.1249, 0.2469], ["H", "4e", 0.3215, 0.0913, 0.2182], ["H", "4e", 0.3273, 0.6441, 0.5242], ["H", "4e", 0.3426, 0.5596, 0.4018], ["S", "4e", 0.2676, 0.6346, 0.0927], ["O", "4e", 0.021, 0.1129, 0.8336], ["O", "4e", 0.0544, 0.6738, 0.1189], ["O", "4e", 0.1637, 0.1076, 0.1682], ["O", "4e", 0.2219, 0.5695, 0.9525], ["O", "4e", 0.2968, 0.5681, 0.4949], ["O", "4e", 0.389, 0.5652, 0.222], ["O", "4e", 0.4126, 0.7283, 0.0831]], "relaxed_in": "r²SCAN", "starting_structure": "a calculated one from the Materials Project"}, "values": {"sites": {"Tl": {"Vzz_1e21_V_per_m2": -4.22, "asymmetry": 0.39}, "Mg": {"Vzz_1e21_V_per_m2": -0.85, "asymmetry": 0.67, "Vzz_axis": "at 12° to its shortest bond (to O)", "isotope": "25Mg", "quadrupole_coupling_size_MHz": 4.08, "highest_NQR_line_MHz": 1.14}, "H1": {"Vzz_1e21_V_per_m2": 3.35, "asymmetry": 0.11, "isotope": "2H", "quadrupole_coupling_size_MHz": 0.231, "highest_NQR_line_MHz": 0.18}, "H2": {"Vzz_1e21_V_per_m2": 3.24, "asymmetry": 0.12, "isotope": "2H", "quadrupole_coupling_size_MHz": 0.224, "highest_NQR_line_MHz": 0.175}, "H3": {"Vzz_1e21_V_per_m2": 3.53, "asymmetry": 0.12, "isotope": "2H", "quadrupole_coupling_size_MHz": 0.244, "highest_NQR_line_MHz": 0.19}, "H4": {"Vzz_1e21_V_per_m2": 3.35, "asymmetry": 0.12, "isotope": "2H", "quadrupole_coupling_size_MHz": 0.231, "highest_NQR_line_MHz": 0.181}, "H5": {"Vzz_1e21_V_per_m2": 3.33, "asymmetry": 0.13, "isotope": "2H", "quadrupole_coupling_size_MHz": 0.23, "highest_NQR_line_MHz": 0.18}, "H6": {"Vzz_1e21_V_per_m2": 3.49, "asymmetry": 0.13, "isotope": "2H", "quadrupole_coupling_size_MHz": 0.241, "highest_NQR_line_MHz": 0.189}, "S": {"Vzz_1e21_V_per_m2": -0.73, "asymmetry": 0.67, "isotope": "33S", "quadrupole_coupling_size_MHz": 1.23, "highest_NQR_line_MHz": 0.66}, "O1": {"Vzz_1e21_V_per_m2": -12.6, "asymmetry": 0.82, "isotope": "17O", "quadrupole_coupling_size_MHz": 7.78, "highest_NQR_line_MHz": 2.12}, "O2": {"Vzz_1e21_V_per_m2": 13.6, "asymmetry": 0.05, "isotope": "17O", "quadrupole_coupling_size_MHz": 8.43, "highest_NQR_line_MHz": 2.53}, "O3": {"Vzz_1e21_V_per_m2": -13.0, "asymmetry": 0.83, "isotope": "17O", "quadrupole_coupling_size_MHz": 8.06, "highest_NQR_line_MHz": 2.19}, "O4": {"Vzz_1e21_V_per_m2": 13.3, "asymmetry": 0.06, "isotope": "17O", "quadrupole_coupling_size_MHz": 8.24, "highest_NQR_line_MHz": 2.47}, "O5": {"Vzz_1e21_V_per_m2": -13.3, "asymmetry": 0.75, "isotope": "17O", "quadrupole_coupling_size_MHz": 8.24, "highest_NQR_line_MHz": 2.27}, "O6": {"Vzz_1e21_V_per_m2": 13.4, "asymmetry": 0.04, "isotope": "17O", "quadrupole_coupling_size_MHz": 8.29, "highest_NQR_line_MHz": 2.49}, "O7": {"Vzz_1e21_V_per_m2": 13.2, "asymmetry": 0.06, "isotope": "17O", "quadrupole_coupling_size_MHz": 8.19, "highest_NQR_line_MHz": 2.46}}}, "ground_state": {"method": "r²SCAN", "program": "dft", "energy_above_hull_meV_per_atom": 0, "magnetic_order": "none"}, "notes_on_the_results": {"notes": ["Where the asymmetry is near 1, Vzz's sign and axis say little.", "The remaining notes are on the crystal's structure and ground state.", "The ground state's band edges weren't searched for again with spin–orbit coupling, so its gap with that may be too wide."]}, "run_times": {"this_property": ["r²SCAN single point with electric field gradients (62 atoms, 60 k-points): 18 s on 16 vCPUs (AMD EPYC)."]}}